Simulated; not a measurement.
{"formula": "BaFe2P2", "space_group": "I4/mmm", "property": "relaxed structure and formation energy", "method": {"name": "r²SCAN", "program": "dft", "known_error": "On magnetic metals in our tests, it missed measured formation enthalpies by 0.08 eV per atom and volumes by 2% on average. Its competing phases and elements may have used any of our builds. Put on one zero, their energies agreed within 0.13 meV per atom in nine of ten, but about one magnetic run in fifty ended in another state."}, "notes": ["A learned potential took the relaxation's first steps, and DFT finished it. No distortion of lower symmetry was looked for, except any that an order of spins or orbitals brings, so the crystal may be unstable against one.", "The hull is built from a list of measured and predicted phases of these elements, in the same method. Most of those were relaxed by a learned potential and then loosely by DFT, which in a few left the potential's cell as it was.", "In our tests the cohesive energies of 22 transition metals missed by 0.4 eV per atom on average, and a compound carries its elements' errors in proportion.", "The states at the Fermi level are averaged over about 0.1 eV.", "The formation energy is relative to bcc Ba, ferromagnetic bcc Fe and black P (measured enthalpies usually start from red P or else from white P, which lies higher).", "Our list of phases has no other structure of this formula, so none was compared.", "r²SCAN puts the magnetic metals Cr, Fe and Co too low in energy beside many of their compounds, so one that has been made can seem unstable, most of all where that element is among its competing phases. In our tests, the formation energies of CoSb, Co₂P, Zr₂Co, HfCo₂, FeGe, FeSi and Cr₃Si lay about 0.1 to 0.2 eV per atom above measured ones, but those of Pt's alloys with Cr or Fe (CrPt₃, FePt, FePt₃ and Fe₃Pt) lay about as far below.", "In square sheets of Fe in tetrahedra, r²SCAN gives moments that are too large, and often a gap. Real crystals with such sheets are mostly metals, with smaller moments or, as in FeSe and LiFeAs, no magnetic order.", "r²SCAN can give a metal moments that are too large, or that the real one lacks, and can choose the wrong order."], "caution": "Some of these results are doubtful; see the notes after them.", "structure": {"cell": {"a": 3.899, "c": 12.69}, "sites": [["Ba", "2a", 0, 0, 0], ["Fe", "4d", 0, 0.5, 0.25], ["P", "4e", 0, 0, 0.3472]], "relaxed_in": "r²SCAN", "before_relaxation": {"source": "a measured one from the Crystallography Open Database", "space_group": "I4/mmm", "cell": {"a": 3.84, "c": 12.442}, "sites": [["Ba", "2a", 0, 0, 0], ["Fe", "4d", 0, 0.5, 0.25], ["P", "4e", 0, 0, 0.3456]]}}, "values": {"formation_energy_eV_per_atom": -0.812, "energy_above_hull_meV_per_atom": 0, "cohesive_energy_eV_per_atom": 4.44, "band_gap_eV": 0.0, "states_at_fermi_level_per_eV_per_atom": 0.13, "unenhanced_sommerfeld_coefficient_mJ_per_K2_per_mol_of_atoms": 0.3, "density_g_per_cm3": 5.35, "volume_Å3_per_atom": 19.3, "magnetic_order": "antiferromagnetic", "kind_of_order_is_decided_in_this_method": true, "net_moment_μB_per_formula_unit": 0.0, "dimensions_of_bonding": 3, "is_polar": false, "nearest_neighbours_Å": {"Fe–P": 2.31, "Ba–P": 3.37}, "neighbours": {"Ba": "8 P at 3.37 Å [BaP₈ cube]", "Fe": "4 P at 2.31 Å and 4 Fe at 2.76 Å [FeP₄ tetrahedron, angles 107 to 115°]", "P": "4 Fe at 2.31 Å and 4 Ba at 3.37 Å"}, "shortest_distances_of_other_pairs_Å": {"Ba–Fe": 3.72, "Ba–Ba": 3.9}, "lowest_mixture_of_other_formulas": [{"formula": "BaP", "space_group": "P-62m", "share_of_atoms": 0.4, "formation_energy_eV_per_atom": -1.236, "structure_is_by_analogy": true}, {"formula": "Fe3P", "space_group": "I-4", "share_of_atoms": 0.4, "formation_energy_eV_per_atom": -0.264, "structure_is_from": "the Materials Project"}, {"formula": "FeP", "space_group": "Pnma", "share_of_atoms": 0.2, "formation_energy_eV_per_atom": -0.45, "structure_is_from": "the Materials Project"}], "energy_above_that_mixture_meV_per_atom": -122}, "measured": ["Measured at an unlisted temperature: a = 3.840 Å and c = 12.442 Å (Zeitschrift für Naturforschung B 35, 141, 1980; COD 7221161). The relaxed volume is 5.2% larger. In the measured cell, the relaxed fractional coordinates put every atom within 0.02 Å of its measured place.", "Measurements find no magnetic order (quoted by Arnold et al., arXiv:1104.0150, 2011).", "Measured: volume 18.35 Å³/atom (diffraction)."], "notes_on_the_results": {"notes": ["Its volume ends 5% larger than in the measured structure from which it began, which is beyond the usual error.", "Through its 8 P, Ba shares faces with 4 Ba, edges with 4 Ba and 8 Fe, and corners with 16 Fe. Through its 4 P, Fe shares edges with 4 Ba and 4 Fe, and corners with 8 Ba and 4 Fe (Fe–P–Fe 115°).", "In its magnetic order, a distortion strains the crystal by up to 1.8%, which is averaged out in the structure that is given.", "It has no gap, as the valence and conduction bands overlap, by at least 0.48 eV."]}, "run_times": {"relaxation_and_ground_state": ["r²SCAN single point, 24 runs: from 6 s (5 atoms, 512 k-points, light settings) to 25 s (10 atoms, 256 k-points, spin-polarised, light settings) on 4 vCPUs (AMD EPYC), summing to 5.3 min.", "r²SCAN single point, 8 runs (spin-polarised): from 8 s (10 atoms, 480 k-points) to 45 s (10 atoms, 512 k-points) on 16 vCPUs (AMD EPYC), summing to 2.1 min.", "r²SCAN relaxation, 2 runs (5 atoms, 400 k-points, 5 steps): 15 s and 23 s (spin-polarised) on 4 vCPUs (AMD EPYC).", "r²SCAN relaxation, 3 runs (10 atoms, 200 k-points, spin-polarised): from 12 s to 18 s (both of those: 6 steps) on 16 vCPUs (AMD EPYC), summing to 44 s.", "r²SCAN single point with band energies, 4 runs (10 atoms, 512 k-points, spin-polarised): from 10 s (bands at 12 k-points) to 36 s (bands at 623 k-points) on 16 vCPUs (AMD EPYC), summing to 85 s.", "Together these used 92 vCPU-minutes."]}}